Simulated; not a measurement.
{"formula": "C8H12ClCu", "space_group": "P-1", "property": "relaxed structure and formation energy", "method": {"name": "r²SCAN+rVV10", "program": "dft", "known_error": "On molecular and organic crystals with hydrogen in our tests, none with a Hubbard U, it put 14 formation energies 0.1 eV per atom below their measured enthalpies, and made volumes 5% too small, on average. Its competing phases and elements may have used any of our builds. Put on one zero, their energies agreed within 0.13 meV per atom in nine of ten, but about one magnetic run in fifty ended in another state."}, "notes": ["The hull is built from a list of measured and predicted phases of these elements, in the same method. Most of those were relaxed by a learned potential and then loosely by DFT, which in a few left the potential's cell as it was.", "In our tests the cohesive energies of 22 transition metals missed by 0.4 eV per atom on average, and a compound carries its elements' errors in proportion.", "The formation energy leaves out zero-point energy, which matters with so much hydrogen.", "The cohesive energy is relative to free atoms, and not to free molecules.", "An organic compound can lie far above the hull and still keep, since its bonds change only over high barriers.", "The groups are judged by their atoms' distances, and leave out bonds to metals.", "A label such as C1 counts that element's sites, in the structure's order.", "The formation energy is relative to fcc Cu, graphite, H₂ molecules and Cl₂ molecules.", "Our list of phases has no other structure of this formula, so none was compared.", "r²SCAN binds monovalent Cu in halides too weakly against divalent Cu and the metal, by 0.3 to 0.5 eV for each Cu atom in our tests against measurement. So it makes the real CuCl, CuBr and CuI unstable, and halides with less Cu too stable.", "r²SCAN+rVV10 puts Cu's and Ag's filled d levels too high, so such a compound's gap is typically 0.6 to 1.1 eV too narrow, and can close."], "values": {"formation_energy_eV_per_atom": -0.09, "energy_above_hull_meV_per_atom": 144, "cohesive_energy_eV_per_atom": 4.41, "band_gap_eV": 3.86, "gap_is_direct": false, "least_direct_gap_eV": 3.88, "density_g_per_cm3": 1.69, "volume_Å3_per_atom": 9.23, "magnetic_order": "none", "covalent_groups_of_non_metals_per_formula_unit": {"C8H12": 1}, "dimensions_of_bonding": 0, "is_polar": false, "nearest_neighbours_Å": {"C–H": 1.09, "C–C": 1.25, "Cu–C": 1.93, "Cu–Cl": 2.26}, "neighbours": {"Cu": "2 C at 1.93 and 1.94 Å (38° apart) and 2 Cl at 2.26 Å [CuC₂Cl₂, all to one side, with angles of 38 to 149°]", "C1, C2, C3, C4, C5 and C6": "2 H at 1.09 to 1.10 Å (105 to 107° apart) and 2 C at 1.46 to 1.55 Å (C–C–C 110 to 116°)", "C7 and C8": "2 C (1 at 1.25 and 1 at 1.46 Å) (154 to 155° apart) and 1 Cu at 1.93 to 1.94 Å", "H1, H2, H3, H4, H5, H6, H7, H8, H9, H10, H11 and H12": "1 C at 1.09 to 1.10 Å", "Cl": "2 Cu at 2.26 Å (81° apart)"}, "shortest_distances_of_other_pairs_Å": {"Cu–Cu": 2.95}, "lowest_mixture_of_other_formulas": [{"formula": "CH4", "space_group": "I-43m", "share_of_atoms": 0.682, "formation_energy_eV_per_atom": -0.258, "structure_is_from": "the Materials Project"}, {"formula": "C", "share_of_atoms": 0.227}, {"formula": "Cu3Cl4", "space_group": "I-42m", "share_of_atoms": 0.08, "formation_energy_eV_per_atom": -0.725, "structure_is_from": "OQMD"}, {"formula": "Cu", "share_of_atoms": 0.011}], "energy_above_that_mixture_meV_per_atom": 144}, "measured": ["Measured at 173 K: a = 5.273 Å, b = 7.620 Å, c = 10.972 Å, α = 83.21°, β = 89.00° and γ = 82.02° (Organometallics, 2000; COD 4077482). The relaxed volume is 6.3% smaller. In the measured cell, the relaxed fractional coordinates put every atom but H within 0.12 Å of its measured place, and every H within 0.24 Å. A measured place of H is often rough, above all where it was found with X-rays, which hardly see H and put it too near the atom that it is bonded to.", "Measured: volume 9.85 Å³/atom (173 K, diffraction)."], "structure": {"cell": {"a": 5.161, "b": 7.511, "c": 10.692, "alpha": 82.21, "beta": 87.88, "gamma": 81.47}, "sites": [["Cu", "2i", 0.2348, 0.4356, 0.077], ["C", "2i", 0.0763, 0.8687, 0.6585], ["C", "2i", 0.2023, 0.7273, 0.5728], ["C", "2i", 0.2163, 0.5267, 0.6286], ["C", "2i", 0.256, 0.9967, 0.6973], ["C", "2i", 0.4021, 0.9242, 0.8213], ["C", "2i", 0.4622, 0.4492, 0.7062], ["C", "2i", 0.4823, 0.4224, 0.2104], ["C", "2i", 0.4964, 0.2688, 0.1759], ["H", "2i", -0.0063, 0.7989, 0.744], ["H", "2i", 0.0911, 0.0485, 0.3908], ["H", "2i", 0.0429, 0.5092, 0.6886], ["H", "2i", 0.0892, 0.7476, 0.4862], ["H", "2i", 0.1404, 0.1272, 0.7112], ["H", "2i", 0.2116, 0.4428, 0.5528], ["H", "2i", 0.2668, 0.9398, 0.9016], ["H", "2i", 0.3679, 0.5762, 0.3569], ["H", "2i", 0.3997, 0.7549, 0.5429], ["H", "2i", 0.3983, 0.0244, 0.621], ["H", "2i", 0.4374, 0.3186, 0.7604], ["H", "2i", 0.4399, -0.0025, 0.1662], ["Cl", "2i", 0.026, 0.2927, 0.9471]], "relaxed_in": "r²SCAN+rVV10", "before_relaxation": {"source": "a measured one from the Crystallography Open Database", "space_group": "P-1", "cell": {"a": 5.273, "b": 7.62, "c": 10.972, "alpha": 83.21, "beta": 89, "gamma": 82.02}, "sites": [["Cu", "2i", 0.2252, 0.4302, 0.0767], ["C", "2i", 0.0945, 0.8709, 0.6614], ["C", "2i", 0.2113, 0.7278, 0.5788], ["C", "2i", 0.2275, 0.5316, 0.6334], ["C", "2i", 0.2749, 0.9932, 0.7035], ["C", "2i", 0.4072, 0.9246, 0.8273], ["C", "2i", 0.4697, 0.4578, 0.7078], ["C", "2i", 0.4766, 0.4135, 0.2096], ["C", "2i", 0.4919, 0.2658, 0.1732], ["H", "2i", 0.0216, 0.8087, 0.7354], ["H", "2i", 0.0493, 0.053, 0.3839], ["H", "2i", 0.0768, 0.5183, 0.6871], ["H", "2i", 0.1089, 0.7441, 0.5025], ["H", "2i", 0.1759, 0.112, 0.7099], ["H", "2i", 0.2169, 0.458, 0.5656], ["H", "2i", 0.2831, 0.9396, 0.8953], ["H", "2i", 0.3837, 0.5647, 0.3484], ["H", "2i", 0.3865, 0.7517, 0.5553], ["H", "2i", 0.4082, 0.0086, 0.64], ["H", "2i", 0.4459, 0.3432, 0.7565], ["H", "2i", 0.4512, 0.0065, 0.1605], ["Cl", "2i", 0.0176, 0.297, 0.9424]]}}, "notes_on_the_results": {"notes": ["DFT reaches this structure both by itself and after a learned potential has taken the relaxation's first steps. No distortion of lower symmetry was looked for, except any that an order of spins or orbitals brings, so the crystal may be unstable against one.", "Its volume ends 6% smaller than in the measured structure from which it began. The calculation leaves out thermal and zero-point expansion.", "Through its 2 C and 2 Cl, Cu shares an edge with 1 Cu.", "The strongest bonds, judged by their lengths, form separate Cu₂C₁₆H₂₄Cl₂ groups, and the shortest contact between those is H–H at 2.33 Å. Between atoms other than H it is Cu–Cu at 3.34 Å.", "No moments survive from a start with parallel spins.", "The band gap is indirect, from the zone-boundary point k = (0, 0.5, 0) to the zone-boundary point k = (0, 0.5, 0.5). At their nearest, the two edges' k-points lie 0.30 Å⁻¹ apart. The least direct gap lies at the zone-boundary point k = (0, 0.5, 0.5). Here k is in the reciprocal axes of the conventional cell."]}, "run_times": {"relaxation_and_ground_state": ["The learned potential PET-MAD, first guess at the structure, which DFT may not use (44 atoms): 29 s on 4 vCPUs (AMD EPYC).", "r²SCAN+rVV10 single point, 2 runs (44 atoms, 24 k-points, spin-polarised): 8 to 10 s each on 16 vCPUs.", "r²SCAN+rVV10 relaxation, 4 runs (44 atoms): from 13 s (16 k-points, 7 steps) to 28 s (24 k-points, 13 steps) on 16 vCPUs (AMD EPYC), summing to 71 s.", "r²SCAN+rVV10 single point with band energies, 3 runs (44 atoms, 24 k-points): from 9 s (bands at 15 k-points) to 15 s (bands at 108 k-points) on 16 vCPUs (AMD EPYC), summing to 34 s.", "Together these used 35 vCPU-minutes."]}}